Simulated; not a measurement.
{"formula": "NaBeAs", "space_group": "P6_3/mmc", "property": "surface energy and band edges", "of": {"face": "(1 0 -1 0)", "termination": "Be (out of BeAs), with As (out of BeAs) at 1.10 Å and 2 Na at 2.20 Å beneath it as cut"}, "method": {"name": "r²SCAN on a slab, with HSE06 for the band edges that are marked so", "program": "our DFT code", "known_error": "In our tests on ten faces, ionisation energies were on average 0.4 eV off in HSE06 and 0.8 in r²SCAN, and up to 1.1 and 1.7 too low (MgO), and seven faces' affinities 0.3 and 0.4 eV off on average, and up to 0.9 and 1.2; the surface energy is untested."}, "notes": ["The band edges are the crystal's own, and leave out the face's states in the gap.", "The cut isn't flat, but goes round some atoms.", "The cut breaks 11.8 Na–As (3.13 Å) and 5.9 Be–As (2.20 Å) bonds per nm², for the two new faces together.", "The slab is bare and stoichiometric. A learned potential (PET-OMat) chose its cut and starting positions, from which r²SCAN relaxed it, with its middle held. A reconstruction may have been missed.", "The remaining notes are on the crystal's structure and ground state.", "The gap in r²SCAN is typically 20 to 30% too narrow, by our tests."], "structure": {"cell": {"a": 3.814, "c": 8.888}, "sites": [["Na", "2a", 0, 0, 0], ["Be", "2c", "1/3", "2/3", 0.25], ["As", "2d", "1/3", "2/3", 0.75]], "relaxed_in": "r²SCAN", "starting_structure": "a measured one from the Crystallography Open Database", "slab": {"atoms": 42, "thickness_A": 23.1, "surface_cell": {"a": 3.81, "b": 8.89, "gamma": 90.0}}}, "values": {"surface_energy_J_per_m2": 0.92, "ionisation_energy_eV": 3.22, "electron_affinity_eV": 1.55, "ionisation_energy_hse06_eV": 3.45, "electron_affinity_hse06_eV": 1.47, "gap_at_face_eV": 1.0, "empty_surface_states_below_conduction_bottom_eV": 0.66, "tensile_surface_stress_averaged_over_directions_N_per_m": 0.0, "outer_atoms_move_out_from_slab_middle_A": {"Be": -0.35}}, "ground_state": {"method": "r²SCAN", "program": "our DFT code", "energy_above_hull_meV_per_atom": 0, "magnetic_order": "none"}, "notes_on_the_results": {"notes": ["Another cut of this face gives 0.91 J/m².", "The remaining notes are on the crystal's structure and ground state.", "An estimate puts this formula's other structure higher. It rests on a stored DFT result in VASP's r²SCAN, shifted by a fit to the scale of our DFT code's r²SCAN. Only the shift depends on a structure that a learned potential relaxed."]}, "run_times": {"this_property": ["The learned potential PET-OMat, first guess at the structure, which DFT may not use (6 atoms): 6 s on 4 vCPUs (AMD EPYC).", "The learned potential PET-OMat, screening and relaxations of candidate slabs, 3 runs (at most 128 atoms): from 44 s (1 face) to 3.2 min (13 faces) on 16 vCPUs (Intel Xeon), summing to 4.7 min.", "Our DFT code, r²SCAN relaxation in a fixed cell, 8 runs (cell with vacuum): from 7 s (24 atoms, 15 k-points, 4 steps) to 31 s (72 atoms, 6 k-points, 4 steps) on 16 vCPUs (AMD EPYC), summing to 2.4 min.", "Our DFT code, r²SCAN single point, 6 runs (cell with vacuum): from 12 s (24 atoms, 40 k-points) to 32 s (72 atoms, 8 k-points) on 16 vCPUs (AMD EPYC), summing to 2.0 min.", "Our DFT code, r²SCAN single point, 9 runs: from 6 s (6 atoms, 144 k-points) to 38 s (30 atoms, 18 k-points, cell with vacuum) on 4 vCPUs (AMD EPYC), summing to 3.2 min.", "Our DFT code, r²SCAN single point with band energies, 4 runs (cell with vacuum): from 21 s (36 atoms, 40 k-points, bands at 26 k-points) to 59 s (72 atoms, 8 k-points, bands at 14 k-points) on 16 vCPUs (AMD EPYC), summing to 2.9 min.", "Our DFT code, r²SCAN single point with band energies (6 atoms, 108 k-points, bands at 1 k-point): 5 s on 4 vCPUs (AMD EPYC).", "Our DFT code, HSE06 single point with band energies (6 atoms, 108 k-points, bands at 6 k-points): 11 s on 16 vCPUs (AMD EPYC).", "Our DFT code, HSE06 single point, 4 runs (cell with vacuum): from 33 s (24 atoms, 15 k-points) to 78 s (48 atoms, 4 k-points) on 16 vCPUs (AMD EPYC), summing to 3.0 min.", "Together these used 4.3 vCPU-hours.", "These runs were for 4 cuts of its faces together."]}}